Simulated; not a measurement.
{"formula": "NaGaH4", "space_group": "Cmcm", "property": "band gap under pressure", "method": {"name": "r²SCAN, from cells of slightly less and more volume with the shape and atoms relaxed, at 0 K", "program": "dft", "known_error": "In our tests of r²SCAN on nine mostly stiff crystals without moments, the gap's dE/d ln V was on average 1.0 eV from the measured one and its dE/dP 7 meV per GPa, though a soft crystal's error per GPa can be many times that."}, "notes": ["The remaining notes are on the crystal's structure and ground state.", "The gap in r²SCAN is typically 20 to 30% too narrow, by our tests."], "caution": "Some of these results are doubtful; see the notes after them.", "structure": {"cell": {"a": 6.988, "b": 6.335, "c": 7.046}, "sites": [["Na", "4c", 0, 0.1545, 0.25], ["Ga", "4c", 0, 0.6572, 0.25], ["H", "8f", 0, 0.1924, 0.5709], ["H", "8g", 0.183, 0.51, 0.25]], "relaxed_in": "r²SCAN", "starting_structure": "a measured one from the Crystallography Open Database"}, "values": {"gap_slope_with_pressure_meV_per_GPa": -6.7, "gap_slope_with_log_volume_eV": 0.1, "least_direct_gap_slope_with_log_volume_eV": null, "hydrostatic_bulk_modulus_GPa": 15.5}, "ground_state": {"method": "r²SCAN", "program": "dft", "energy_above_hull_meV_per_atom": 0, "band_gap_eV": 5.33, "magnetic_order": "none"}, "notes_on_the_results": {"notes": ["With 2% less and more volume (steps of 0.02 in ln V), and the shape and atoms relaxed, the pressure changes by +0.32 and −0.30 GPa, which is a bulk modulus of 15.5 GPa. Each 1% of volume changes a by 0.39%, b by 0.29% and c by 0.32%.", "The r²SCAN gap changes by −4 meV when squeezed and by 0 meV when stretched, so dE/d ln V is 0.10 eV and dE/dP is −6.7 meV per GPa. The two sides differ, so that slope is rough.", "The least direct gap changes by +33 meV when squeezed and by −41 meV when stretched. Those make no single slope. The squeezed side alone gives a dE/d ln V of −1.66 eV and the stretched side −2.07, and neither counts as a result.", "A slope of under 1 eV in the volume is within the method's error, so even its sign is unsure."]}, "run_times": {"this_property": ["r²SCAN relaxation in a fixed cell, 6 runs (12 atoms, 256 k-points): from 7 s (2 steps) to 12 s (4 steps) on 16 vCPUs (AMD EPYC), summing to 53 s.", "r²SCAN single point with band energies, 3 runs (12 atoms, 72 k-points, bands at 43 k-points): 9 s each on 4 vCPUs (AMD EPYC), summing to 27 s.", "Together these used 16 vCPU-minutes."]}}